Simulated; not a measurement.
{"step": "CH3CH* → CH3* + CH*", "face": "Al₃Sc(111)", "about": "Part of a network of reactions for the thermal atomic layer deposition of Al3Sc on itself. The slab was cut from the crystal at rev-vdW-DF2's lattice (a = 4.094 Å), and is 7.3 Å thick, with its lowest 50% of atoms held and Al and Sc outermost. In rev-vdW-DF2 it had the lowest surface energy of 9 endings of 5 low-index faces that aren't polar, each in its smallest cell, at chemical potentials midway between those of the film's equilibria with its two neighbouring solids. In rev-vdW-DF2's tests of this slab with Cl, CO and an adatom, a finer k-mesh than the energies' moved an energy of adsorption by up to 0.03 eV (2.3%), a wider cell (where the site was the same) by 0.04 eV (2.8%), and more held layers by 0.11 eV (7.6%), where the percentages are of those energies' mean size.", "method": "Plane-wave PAW DFT in our DFT code. rev-vdW-DF2 made the structures and vibrations, from starts that learned potentials proposed, and r²SCAN+rVV10, optB88-vdW and RPBE are single points on those structures. optB88-vdW is close kin to rev-vdW-DF2, so their agreement shows little, and RPBE has no dispersion, so it binds large fragments too weakly. A star marks what is adsorbed. Each fragment is alone in its cell on a clean face, where a film that grows is crowded and rough. Energies are electronic, with no zero-point energy unless they say so. The slab is Al48Sc16, with its lowest 32 atoms held, in a cell of 1.16 nm² by 22.5 Å, with a dipole correction. Its k-mesh is 2×2 shifted for structures and 3×3 shifted for energies, which are extrapolated from a Gaussian smearing of 0.2 eV. Each energy had a search for lower electronic states. rev-vdW-DF2's also tested for a magnet, and the other methods have spin only where it found one. Wavenumbers are with the slab held still, so by the reduced mass the stretch of a bond to one of its atoms is too low, by up to about half where that atom is much the lighter. Reactants and products are each at their lowest found, and apart, from runs that aren't among those timed here. Atoms count as bonded within 1.22 times the sum of their covalent radii plus 0.1 Å, and hollows of different stacking aren't told apart.", "search": "The learned potential PET-MAD began 18 scans and 40 guesses with the bonds half made, and refined the lowest, which it also tried at 24 other places. Another learned potential climbed from 32 copies of the lowest tops. DFT tried 2 of the lowest paths, and a lower one may exist. Moves between sites and conformers are taken to be faster than the step. One calculator jumped between all these structures, which is the likely cause of any warning on its trajectory's energy.", "known_errors": ["Against 15 barriers of small molecules on Ru, Rh, Ir and NiAl, derived from measurements (three are those of functionals that match molecular beams, one of them RPBE), the mean absolute error was 0.41 eV (46% of the mean size) in rev-vdW-DF2, 0.50 (55%) in r²SCAN+rVV10, 0.35 (39%) in optB88-vdW and 0.16 (18%) in RPBE. On average rev-vdW-DF2 put the 7 from the gas 0.56 eV (77%) too low, the 5 splittings on the surface 0.29 eV (31%) too low and the 3 recombinations 0.28 eV (22%) too high. In rev-vdW-DF2, 29 differences between them of over 0.2 eV (0.87 on average) were 58% off, and 86% had the right sign. So rev-vdW-DF2 missed our pass mark (0.2 eV and 25%, with differences under 50% off and 85% right in sign). RPBE met it. Trends between faces are barely tested. No measured case had a halogen, a precursor or a large ligand, or was on Mo or a silicide.", "A random 162 steps were searched again on PET-MAD alone, about three times as hard and from another seed. In rev-vdW-DF2 its top was over 0.1 eV lower (about 14% of a typical barrier) in 24, and that much higher in 11. Only 10 of the lower ones were converged saddles that lead to the products, and those were at most 0.5 eV lower.", "As a test of the program alone, VASP made r²SCAN+rVV10 single points on the same structures for 1099 steps of smaller fragments without spin. Its barriers differed from our DFT code's by a mean 0.004 eV (0.6% of their mean size), and by at most 0.03."], "outcome": "The top is a saddle that was converged on DFT's forces, with a negative curvature along its mode. DFT relaxations from its two sides gave the structures before and after it. Those could stop at 0.05 eV/Å, so either may be a shelf and no true minimum.", "top_above_the_reactants_eV": {"rev-vdW-DF2": 1.86, "r²SCAN+rVV10": 1.99, "optB88-vdW": 1.76, "RPBE": 1.88, "range": "0.23 eV, 12% of their mean size (0.23 eV without RPBE)"}, "reaction_energy_eV": {"rev-vdW-DF2": 0.57, "r²SCAN+rVV10": 0.49, "optB88-vdW": 0.47, "RPBE": 0.67, "range": "0.20 eV, 36% of their mean size (0.10 eV without RPBE)", "signs": "agree"}, "rates": {"about": "By transition-state theory, at kT/h over the highest in free energy of the top and the two sides, with no tunnelling, diffusion or count of equivalent paths. Where two fragments meet, a constant is per site, and is to be multiplied by both coverages. The adsorbate's atoms vibrate harmonically on a rigid slab, with imaginary modes and those under 50 cm⁻¹ raised to that, which understates the entropy of what is loosely bound.", "°C": [200, 300, 400], "forward": {"rev-vdW-DF2_zero_point_change_to_the_top_eV": -0.15, "rev-vdW-DF2_prefactor_over_the_top_at_300_°C_per_s": "5.4e+13", "log10_rate_constant_per_s": {"rev-vdW-DF2": [-4.6, -1.3, 1.1], "r²SCAN+rVV10": [-6.0, -2.4, 0.1], "optB88-vdW": [-3.6, -0.4, 1.8], "RPBE": [-4.8, -1.4, 0.9], "range": [2.4, 2.0, 1.7], "range_without_RPBE": [2.4, 2.0, 1.7]}}, "backward": {"rev-vdW-DF2_zero_point_change_to_the_top_eV": -0.03, "rev-vdW-DF2_prefactor_over_the_top_at_300_°C_per_s": "2.1e+13", "log10_rate_constant_per_s": {"rev-vdW-DF2": [-0.1, 2.3, 4.0], "r²SCAN+rVV10": [-2.4, 0.4, 2.4], "optB88-vdW": [-0.1, 2.3, 3.9], "RPBE": [0.8, 3.0, 4.6], "range": [3.2, 2.6, 2.2], "range_without_RPBE": [2.3, 1.9, 1.6]}}}, "in_rev-vdW-DF2": {"apart": {"CH3CH*": "C to 2 Al and 1 Sc; C to 1 Sc; H to 1 Sc", "CH3*": "C to 1 Al and 1 Sc; H to 1 Sc", "CH*": "C to 3 Al and 1 Sc"}, "along_the_path": {"before": {"eV_against_the_top_on_the_structures_mesh": -1.81, "parting_C1–C3_Å": 1.53, "bonded": "C to 2 Al and 1 Sc; C to 1 Sc; H to 1 Sc"}, "top": {"eV_against_the_top_on_the_structures_mesh": 0.0, "parting_C1–C3_Å": 2.54, "bonded": "C to 2 Al and 1 Sc; C to 1 Sc"}, "after": {"eV_against_the_top_on_the_structures_mesh": -0.97, "parting_C1–C3_Å": 4.11, "bonded": "C to 3 Al and 1 Sc; C to 1 Al and 1 Sc; H to 1 Sc"}}, "at_the_top": {"bonds_to_the_slab_Å": {"C1–Al(s)": [1.97, 1.98], "C1–Sc(s)": [2.41], "C3–Sc(s)": [2.27]}, "own_bonds_Å": {"C1–H2": 1.1, "C3–H4": 1.12, "C3–H5": 1.1, "C3–H6": 1.1}, "bader_charge_e": -2.04, "bader_charges_e": {"C1": -1.69, "H2": 0.05, "C3": -0.38, "H4": -0.04, "H5": 0.0, "H6": 0.0}, "work_function_eV": {"clean": 4.43, "with_it": 4.41}, "d_band_centre_of_the_bonded_atoms_when_clean_eV": 1.95, "largest_move_of_a_slab_atom_Å": 0.32, "wavenumbers_cm-1": "303i 80 145 145 269 394 450 498 552 767 801 1016 1329 1379 2781 2999 3039 3061", "structure_Å": "C1 0.00 0.00 0.99; H2 -0.28 -0.16 2.04; C3 1.86 1.05 2.37; H4 2.83 1.59 2.29; H5 2.02 0.10 2.90; H6 1.14 1.68 2.90; Sc(s) 1.95 1.11 0.10; Al(s) -0.97 1.34 -0.09; Al(s) 0.68 -1.52 -0.08"}}, "run_times": ["a search for a fragment's poses with the learned potential PET-MAD (70 atoms): 153 s on 16 vCPUs (AMD EPYC).", "a search for a step's saddles with the learned potential PET-MAD (70 atoms): 818 s on 16 vCPUs (AMD EPYC).", "rev-vdW-DF2 search for a saddle and its ends in our DFT code, with the learned potential PET-MAD choosing the steps, 2 runs (70 atoms): 239 to 418 s each on 16 vCPUs (AMD EPYC).", "rev-vdW-DF2 relaxation of a slab in our DFT code (64 atoms): 17 s on 16 vCPUs (AMD EPYC).", "rev-vdW-DF2 single point on a slab in our DFT code, with a search for lower electronic states, 3 runs (64 to 70 atoms): 12 to 119 s each on 16 vCPUs (AMD EPYC).", "r²SCAN+rVV10 single point on a slab in our DFT code, with a search for lower electronic states, 2 runs (64 to 70 atoms): 69 to 106 s each on 16 vCPUs (AMD EPYC).", "optB88-vdW single point on a slab in our DFT code, with a search for lower electronic states, 2 runs (64 to 70 atoms): 29 to 37 s each on 16 vCPUs (AMD EPYC).", "RPBE single point on a slab in our DFT code, with a search for lower electronic states, 2 runs (64 to 70 atoms): 25 to 29 s each on 16 vCPUs (AMD EPYC).", "searches for saddles and their ends with a learned potential, and not DFT (70 atoms): 17 s on one shared H100.", "rev-vdW-DF2 force constants of an adsorbate by finite differences in our DFT code (70 atoms): 521 s on 16 vCPUs (AMD EPYC)."]}